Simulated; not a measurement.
{"formula": "Ti2IrZn", "space_group": "Cmcm", "property": "orbital make-up of the electronic states", "method": {"name": "r²SCAN, with Löwdin's projections of the states", "program": "our DFT code", "known_error": "In our tests on 61 crystals, our DFT code and VASP agreed within 0.05 eV on a centre and 1 point on a share nine times in ten, but another choice of orbitals often changes a share by 10 to 60% of itself, and typically moves a centre by 0.1 eV, or by 0.3 for an early metal's d and 0.7 for a metal's p."}, "notes": ["Our DFT code projects the states on free atoms' orbitals, made orthogonal by Löwdin's method, and our own script averages over energy, so counts and shares are approximate.", "A shell's centre is the mean energy of the middle 80% of its filled states, over all its element's atoms, and its marks are the means around their 10% and 90% points. Its count includes its share of the bonds, so a formally empty shell has one too.", "In our tests against measurement (in arXiv:1505.05245 and arXiv:2007.11150), r²SCAN put the d states of Zn and Cd 1.6 to 3.2 eV too high.", "Energies are from the Fermi level, and states are counted down to −12 eV, or −17 for Ti 3d and Zn 3d. A shell may have gaps between its marks, so its centre is a mean and needn't be a level. Weight in a distant band can pull a mark far out, and the centre too.", "Densities of states are of both spins, and are converged to about 5%, except beside narrow peaks and in dips. Those at the Fermi level are averaged over about 0.1 eV, so beside a steep edge they take in its tail.", "The rest of the states lies in shells that aren't named, such as most elements' outer s, or in no orbital, as between the atoms. Most metals' empty p shells aren't projected on, so their neighbours' counts and shares take in part of that weight.", "These states are calculated without spin–orbit coupling, which would split Ir 5d."], "caution": "The crystal's structure or ground state is in some doubt; see the notes after the results.", "values": {"filled_shells": {"Ti 3d": {"electrons_per_atom": 3.0, "centre_eV": -2.43, "lower_mark_eV": -5.3, "upper_mark_eV": -0.4}, "Ir 5d": {"electrons_per_atom": 8.0, "centre_eV": -3.94, "lower_mark_eV": -5.3, "upper_mark_eV": -2.6}, "Zn 3d": {"electrons_per_atom": 9.9, "centre_eV": -7.91, "lower_mark_eV": -8.1, "upper_mark_eV": -7.7}}, "states_at_the_fermi_level_per_eV_per_atom": 0.8, "mean_states_per_eV_per_atom_in_ranges_from_the_fermi_level": {"−1.5 to 0 eV": 0.54, "−0.3 to 0 eV": 0.54, "0 to 0.3 eV": 1.2, "0 to 1.5 eV": 1.46}, "shares_at_the_fermi_level_percent": {"Ti 3d": 79, "Ir 5d": 13, "the rest": 8}, "states_at_the_fermi_level_per_eV_per_atom_of_its_element": {"Ti 3d": 1.26, "Ir 5d": 0.41, "Zn 3d": 0.016}}, "structure": {"cell": {"a": 6.444, "b": 8.634, "c": 4.297}, "sites": [["Ti", "8g", 0.2534, 0.1189, 0.25], ["Ir", "4c", 0, 0.8705, 0.25], ["Zn", "4c", 0, 0.363, 0.25]], "relaxed_in": "r²SCAN", "starting_structure": "a calculated one from the Alexandria database"}, "ground_state": {"method": "r²SCAN", "program": "our DFT code", "energy_above_hull_meV_per_atom": 49, "magnetic_order": "antiferromagnetic", "kind_of_order_is_decided_in_this_method": false}, "notes_on_the_results": {"notes": ["Within 1.5 eV of the Fermi level the density of states, per eV and atom and averaged over about 0.1 eV, is highest (1.99) at +0.85 eV. It stays above half of that from +0.08 to +1.48 eV. Within 1.5 eV of the Fermi level it is lowest (0.30) at −0.50 eV.", "The remaining notes are on the crystal's structure and ground state.", "The magnetic order is undecided, since the lowest states are too close to rank with confidence. DFT often gives a metal weak moments that the real one lacks, so this one's may not be real."]}, "run_times": {"this_property": ["Our DFT code, r²SCAN single point with density of states (16 atoms, 192 k-points, 1,200-point k-mesh for the density of states, spin-polarised): 2.2 min on 16 vCPUs (Intel Xeon)."]}}